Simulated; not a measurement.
{"formula": "YAgZn11", "space_group": "C2/m", "property": "electric field gradients and quadrupole couplings", "method": {"name": "r²SCAN", "program": "dft", "known_error": "In our tests on 74 crystals, 83 quadrupole couplings of various elements lay typically 10% from the measured ones, and within 25% four times in five, though small ones can be far off."}, "notes": ["The gradients are for atoms at rest. Vzz is the tensor's principal value of largest size. A coupling is the size of eQVzz/h, for the isotope's tabulated quadrupole moment Q (Stone, IAEA, INDC(NDS)-0833, 2021). A site's number counts its element's sites in the structure's order."], "caution": "Some of these results are doubtful; see the notes after them.", "values": {"sites": {"Y": {"Vzz_1e21_V_per_m2": -1.25, "asymmetry": 0.76}, "Ag": {"Vzz_1e21_V_per_m2": -2.35, "asymmetry": 0.98}, "Zn1": {"Vzz_1e21_V_per_m2": 2.13, "asymmetry": 0.5, "Vzz_axis": "along b", "isotope": "67Zn", "quadrupole_coupling_size_MHz": 6.27, "highest_NQR_line_MHz": 1.8}, "Zn2": {"Vzz_1e21_V_per_m2": -1.62, "asymmetry": 0.43, "Vzz_axis": "at 42° to its shortest bond (to Zn)", "isotope": "67Zn", "quadrupole_coupling_size_MHz": 4.77, "highest_NQR_line_MHz": 1.38}, "Zn3": {"Vzz_1e21_V_per_m2": 2.13, "asymmetry": 0.44, "Vzz_axis": "at 84° to its shortest bond (to Zn)", "isotope": "67Zn", "quadrupole_coupling_size_MHz": 6.29, "highest_NQR_line_MHz": 1.82}, "Zn4": {"Vzz_1e21_V_per_m2": -3.38, "asymmetry": 0.95, "Vzz_axis": "towards a neighbouring Zn", "isotope": "67Zn", "quadrupole_coupling_size_MHz": 9.98, "highest_NQR_line_MHz": 2.66}}}, "structure": {"cell": {"a": 5.15, "b": 12.5, "c": 6.753, "beta": 112.22}, "sites": [["Y", "2a", 0, 0, 0], ["Ag", "2c", 0, 0, 0.5], ["Zn", "2d", 0, 0.5, 0.5], ["Zn", "4e", 0.25, 0.25, 0], ["Zn", "8j", 0.1015, 0.3901, 0.2149], ["Zn", "8j", 0.1814, 0.1788, 0.3525]], "relaxed_in": "r²SCAN", "starting_structure": "a calculated one from the Alexandria database"}, "ground_state": {"method": "r²SCAN", "program": "dft", "energy_above_hull_meV_per_atom": 28, "magnetic_order": "none"}, "notes_on_the_results": {"notes": ["At Y and Ag, a coarser mesh of k-points may change the gradient by up to a quarter, or by 0.04 × 10²¹ V/m² where it is small.", "Where the asymmetry is near 1, Vzz's sign and axis say little."]}, "run_times": {"this_property": ["r²SCAN single point with electric field gradients, 2 runs (13 atoms): 18 s (450 k-points) and 34 s (900 k-points) on 16 vCPUs (AMD EPYC)."]}}